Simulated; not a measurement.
{"material": "amorphous SiO₂/largely crystalline HfO₂ with an oxide layer of 75% Sc and 25% Ta", "family": "dipole layers between amorphous silica and largely crystalline hafnia", "design": {"dopant": "Ta", "codopant": "Sc", "share": 75}, "added_cations_1e14_per_cm2": {"Sc": 5.44, "Ta": 1.81}, "method": "Learned potentials made this structure. NEP89 quenched the two films, and PET-MAD relaxed them, and then, with every mass set to 25 u, melted the middle of the stack at 5000 K, held it at 3200 K for 4.5 ps, cooled it to 1400 K in 9 ps and then to 100 K, and relaxed it. r²SCAN at 500 eV (PAW, Γ point, dipole correction) then relaxed it for up to 12 steps, towards 0.12 eV/Å. Atoms tagged 0 stayed where the potentials put them, and those tagged 2 moved as one body. The undoped stacks' and crystalline oxides' values were calculated beforehand in the DFT code, with the same PAW files. A threshold shift is the vacuum step of a blank, which is the same stack with a layer of HfO₂, less this stack's.", "check_against_measurements": "This method missed its check: for six elements, differences between mean shifts were 0.32 V off, where 0.25 was allowed and predicting no change gives 0.44. That supports a large change's direction, and not its size. The other quantities are unchecked. Measured with Sc alone, in other stacks: −0.05 V for a whole film of its oxide, with fixed charge taken out (Adachi et al., ECS Transactions 11(4), 157, 2007).", "limits": "There is no silicon channel, gate metal or fixed charge, and the layer was put at the interface by hand. The potentials have no explicit long-range electrostatics. PET-MAD's energies favour large dipoles more than r²SCAN's do, so it probably exaggerates differences between layers. The slab's free faces can set its gap. The melt's height is fixed by an assumed volume for each oxide, which the added thickness mostly repeats.", "note": "This is one small glass. Its step scatters from glass to glass by 0.6 to 1.2 V, depending on the layer, so only the mean of many is a prediction. A state's shares are as the DFT code divides it among the atoms, and another division would give other shares.", "zero_of_the_shifts": "The blank only adds HfO₂ to HfO₂, which should shift nothing, yet its vacuum step lies 0.26 ± 0.05 V from that of the stack with no layer, for an unknown cause. So the zero of these shifts is unsure by about that much, and those from the blank were mostly more negative than the measured ones. This layer's mean shift is negative from the blank and positive from the stack with no layer, so the calculation doesn't show which way it moves a threshold.", "threshold_shift_of_all_cells_V": {"mean": -0.131, "standard_error": 0.081, "cells": 126, "mean_from_the_stack_with_no_layer": 0.129}, "r2SCAN": {"vacuum_step_hafnia_less_silica_eV": -1.082, "slab_gap_eV": 3.734, "highest_filled_state_shares": {"O": 0.93, "Si": 0.01, "Hf": 0.02, "Sc": 0.04, "Ta": 0.0}, "lowest_empty_state_shares": {"O": 0.29, "Si": 0.01, "Hf": 0.04, "Sc": 0.52, "Ta": 0.14}, "threshold_shift_V": -0.346, "largest_force_left_eV_per_angstrom": 0.105, "dopants": {"Sc": {"effective_coordination_number": 5.09, "oxygen_bond_angstrom": 2.104, "share_of_its_oxygens_on_Si": 0.21, "share_of_its_oxygens_on_Hf": 0.67}, "Ta": {"effective_coordination_number": 4.78, "oxygen_bond_angstrom": 1.922, "share_of_its_oxygens_on_Si": 0.22, "share_of_its_oxygens_on_Hf": 0.33}}, "Si_O_Si_bridges": 43, "oxygens_on_one_Si": 10, "O_O_bonds": 0}, "structure_from_the_learned_potentials": {"cell_angstrom": [10.5, 10.5, 29.0], "elements": "O Si Si Si O O O Si O O O Si Si O Si O Si Si Si O Si O O Si O O O Si Si O O O O O Si O O Si O O Si O O O O Si O O Si O O O O Si O Si O O O Si Si O O Si O O O O O O O O O O O O O O O Hf O O O Hf O O O Hf O O Hf O Hf O O O O Hf O O O Hf O O Hf O O Hf Hf Hf O O O Hf O Hf O O O O O Hf Hf Hf Hf O O O Hf Hf O O Hf O O O Hf Hf Hf O Hf O O O O Sc O O O O O O Sc Ta Sc O O Sc Sc O O Sc O Ta O O", "tags": "0011110000011011100100011010011000111010011111001101010011111000110111101221211111121212122121112112222112212112212122121212211112221222112122211111111111111111111111", "positions_angstrom": [[3.377, 3.662, 5.902], [4.443, 4.417, 6.886], [7.274, 6.656, 9.08], [5.5, 2.16, 14.395], [6.123, 0.658, 14.598], [7.78, 6.221, 13.281], [4.053, 10.207, 8.351], [3.452, 9.07, 7.348], [10.32, 10.194, 5.716], [0.429, 7.787, 6.999], [9.6, 4.135, 7.214], [3.198, 6.806, 14.129], [4.59, 0.061, 9.827], [0.727, 4.237, 5.259], [5.888, 3.086, 11.686], [4.182, 1.616, 9.86], [9.867, 7.483, 10.653], [1.226, 7.245, 8.348], [0.24, 4.218, 8.332], [9.214, 0.148, 15.682], [5.361, 7.169, 6.831], [0.87, 9.965, 8.171], [9.397, 2.346, 5.225], [6.685, 10.176, 13.418], [0.786, 1.284, 10.019], [4.699, 8.564, 6.444], [6.998, 2.264, 10.784], [9.644, 3.925, 5.627], [10.428, 0.563, 8.846], [1.567, 6.89, 14.256], [8.902, 0.396, 9.704], [4.219, 6.012, 6.764], [7.773, 5.666, 7.858], [6.551, 6.678, 5.839], [1.424, 2.358, 11.071], [4.828, 3.856, 10.778], [9.997, 3.818, 9.662], [0.819, 9.331, 6.671], [3.528, 7.914, 15.321], [2.749, 7.837, 8.186], [1.814, 3.294, 6.105], [5.522, 9.327, 12.758], [2.325, 1.662, 12.168], [3.705, 5.31, 14.397], [6.261, 4.409, 12.588], [3.957, 9.116, 12.469], [6.019, 4.172, 6.494], [0.948, 5.666, 8.444], [7.531, 0.705, 10.6], [6.222, 10.418, 9.984], [9.992, 1.498, 7.593], [9.664, 8.405, 12.001], [1.41, 1.772, 5.695], [3.821, 3.179, 9.748], [2.364, 9.515, 6.22], [7.235, 5.285, 6.349], [3.629, 7.523, 12.708], [2.297, 3.411, 10.192], [0.638, 7.891, 9.738], [9.979, 4.399, 11.17], [7.392, 5.392, 11.97], [4.112, 3.984, 8.411], [5.928, 7.349, 8.359], [10.37, 1.303, 6.011], [8.577, 7.533, 9.606], [0.423, 3.344, 11.926], [1.483, 3.366, 7.703], [7.704, 0.234, 12.206], [3.802, 9.656, 10.936], [10.255, 5.992, 11.206], [6.885, 5.984, 10.53], [8.346, 4.826, 5.232], [1.756, 9.058, 19.639], [3.463, 5.298, 21.957], [10.462, 0.046, 21.954], [10.096, 4.359, 18.735], [6.962, 7.825, 21.767], [5.143, 3.779, 19.878], [1.732, 1.243, 20.083], [3.487, 7.951, 19.61], [3.964, 6.796, 17.984], [1.236, 2.06, 17.775], [6.803, 6.745, 18.056], [10.463, 3.824, 23.343], [1.919, 6.534, 19.999], [8.711, 2.53, 23.714], [8.716, 1.695, 20.116], [1.712, 1.16, 22.237], [5.231, 6.597, 20.168], [5.212, 7.782, 23.722], [3.463, 3.822, 23.34], [7.675, 9.16, 14.165], [5.214, 1.159, 22.237], [6.76, 1.334, 18.096], [3.356, 4.243, 18.14], [10.469, 10.153, 18.107], [3.461, 2.571, 21.754], [6.954, 5.314, 14.952], [5.227, 1.338, 20.172], [1.716, 4.97, 23.774], [3.462, 0.044, 21.951], [8.712, 6.416, 22.254], [1.712, 2.53, 23.708], [7.293, 4.282, 18.669], [3.506, 4.164, 16.012], [8.713, 10.226, 23.771], [10.463, 5.3, 21.961], [6.923, 8.052, 19.639], [10.461, 9.079, 23.35], [1.981, 0.088, 18.287], [1.695, 0.081, 16.112], [5.212, 2.528, 23.709], [10.455, 2.575, 21.756], [8.651, 5.689, 18.192], [5.213, 4.969, 23.772], [1.48, 5.239, 18.554], [10.453, 7.826, 21.768], [8.71, 7.783, 23.729], [8.451, 9.292, 19.369], [6.961, 2.573, 21.754], [10.5, 6.801, 17.805], [8.712, 1.163, 22.24], [6.902, 2.58, 19.658], [5.215, 6.411, 22.25], [6.964, 3.822, 23.342], [5.212, 9.156, 19.95], [3.634, 9.343, 17.903], [6.449, 9.3, 17.552], [5.193, 0.106, 18.521], [3.462, 9.078, 23.346], [6.964, 5.298, 21.959], [1.714, 10.225, 23.768], [0.018, 2.458, 19.425], [5.211, 10.225, 23.769], [1.71, 7.783, 23.721], [8.714, 4.971, 23.775], [3.387, 2.737, 19.65], [5.307, 5.27, 18.546], [6.963, 9.077, 23.348], [3.671, 1.401, 18.137], [1.713, 6.412, 22.251], [6.963, 0.045, 21.954], [3.46, 7.823, 21.766], [8.68, 6.746, 19.975], [10.197, 8.164, 15.065], [10.319, 8.405, 19.504], [3.953, 2.367, 15.036], [0.53, 10.326, 13.689], [8.691, 5.513, 16.072], [0.767, 2.418, 14.952], [3.078, 9.929, 13.58], [6.066, 6.962, 15.294], [2.195, 1.295, 14.003], [0.077, 1.344, 16.295], [8.344, 0.052, 17.678], [6.515, 3.278, 14.88], [5.308, 4.758, 16.554], [5.128, 7.914, 16.646], [1.787, 8.974, 14.89], [8.51, 4.25, 11.728], [1.646, 3.764, 19.925], [0.162, 6.246, 15.723], [1.649, 5.077, 16.444], [9.513, 9.243, 13.754], [5.25, 2.078, 12.77], [9.299, 1.999, 17.57]]}, "structure_after_r2SCAN": {"cell_angstrom": [10.5, 10.5, 29.0], "elements": "O Si Si Si O O O Si O O O Si Si O Si O Si Si Si O Si O O Si O O O Si Si O O O O O Si O O Si O O Si O O O O Si O O Si O O O O Si O Si O O O Si Si O O Si O O O O O O O O O O O O O O O Hf O O O Hf O O O Hf O O Hf O Hf O O O O Hf O O O Hf O O Hf O O Hf Hf Hf O O O Hf O Hf O O O O O Hf Hf Hf Hf O O O Hf Hf O O Hf O O O Hf Hf Hf O Hf O O O O Sc O O O O O O Sc Ta Sc O O Sc Sc O O Sc O Ta O O", "tags": "0011110000011011100100011010011000111010011111001101010011111000110111101221211111121212122121112112222112212112212122121212211112221222112122211111111111111111111111", "positions_angstrom": [[3.377, 3.662, 5.902], [4.443, 4.417, 6.886], [7.265, 6.632, 9.084], [5.694, 1.725, 14.222], [6.119, 0.163, 14.351], [8.049, 5.978, 13.192], [4.053, 10.207, 8.351], [3.452, 9.07, 7.348], [10.32, 10.194, 5.716], [0.429, 7.787, 6.999], [9.6, 4.135, 7.214], [3.401, 6.338, 13.831], [4.666, 0.0, 9.791], [0.727, 4.237, 5.259], [5.997, 2.935, 11.636], [4.287, 1.566, 9.875], [9.884, 7.401, 10.637], [1.226, 7.245, 8.348], [0.24, 4.218, 8.332], [9.45, -0.335, 15.495], [5.361, 7.169, 6.831], [0.87, 9.965, 8.171], [9.397, 2.346, 5.225], [6.824, 9.732, 13.21], [0.797, 1.265, 10.018], [4.699, 8.564, 6.444], [7.1, 2.136, 10.722], [9.644, 3.925, 5.627], [10.428, 0.563, 8.846], [1.775, 6.419, 14.0], [8.95, 0.298, 9.65], [4.219, 6.012, 6.764], [7.773, 5.666, 7.858], [6.551, 6.678, 5.839], [1.498, 2.289, 11.068], [4.963, 3.784, 10.761], [10.086, 3.689, 9.647], [0.819, 9.331, 6.671], [3.775, 7.416, 15.037], [2.749, 7.837, 8.186], [1.814, 3.294, 6.105], [5.752, 8.789, 12.502], [2.407, 1.498, 12.088], [3.913, 4.844, 14.098], [6.403, 4.234, 12.602], [4.165, 8.716, 12.256], [6.019, 4.172, 6.494], [0.948, 5.666, 8.444], [7.584, 0.575, 10.527], [6.288, 10.332, 9.858], [9.992, 1.498, 7.593], [9.733, 8.257, 11.998], [1.41, 1.772, 5.695], [3.911, 3.135, 9.748], [2.364, 9.515, 6.22], [7.235, 5.285, 6.349], [3.768, 7.127, 12.419], [2.397, 3.348, 10.225], [0.636, 7.872, 9.732], [10.048, 4.292, 11.136], [7.491, 5.252, 11.891], [4.112, 3.984, 8.411], [5.928, 7.349, 8.359], [10.37, 1.303, 6.011], [8.568, 7.489, 9.624], [0.518, 3.292, 11.94], [1.483, 3.366, 7.703], [7.73, 0.009, 12.077], [3.949, 9.472, 10.832], [10.277, 5.886, 11.122], [6.896, 5.893, 10.512], [8.346, 4.826, 5.232], [2.076, 8.461, 19.347], [3.8, 4.682, 21.679], [10.798, -0.569, 21.676], [10.401, 3.78, 18.524], [7.298, 7.21, 21.489], [5.468, 3.182, 19.586], [2.061, 0.657, 19.822], [3.813, 7.363, 19.342], [4.289, 6.232, 17.707], [1.556, 1.527, 17.555], [7.14, 6.149, 17.796], [10.799, 3.208, 23.065], [2.243, 5.951, 19.739], [9.048, 1.915, 23.436], [9.03, 1.056, 19.833], [2.049, 0.545, 21.959], [5.559, 5.996, 19.885], [5.548, 7.167, 23.444], [3.8, 3.207, 23.062], [7.827, 8.796, 14.022], [5.551, 0.544, 21.959], [7.071, 0.76, 17.83], [3.654, 3.696, 17.882], [10.778, 9.649, 17.859], [3.798, 1.956, 21.475], [7.211, 4.799, 14.728], [5.57, 0.744, 19.904], [2.053, 4.355, 23.496], [3.799, -0.571, 21.673], [9.049, 5.8, 21.976], [2.048, 1.914, 23.43], [7.605, 3.684, 18.384], [3.751, 3.747, 15.758], [9.049, 9.611, 23.493], [10.8, 4.684, 21.683], [7.245, 7.459, 19.364], [10.798, 8.464, 23.071], [2.303, -0.485, 18.036], [2.006, -0.418, 15.91], [5.549, 1.913, 23.431], [10.792, 1.96, 21.478], [8.963, 5.096, 17.937], [5.55, 4.354, 23.494], [1.769, 4.663, 18.317], [10.79, 7.211, 21.49], [9.046, 7.168, 23.451], [8.81, 8.679, 19.158], [7.298, 1.958, 21.476], [10.791, 6.245, 17.592], [9.048, 0.548, 21.961], [7.226, 1.996, 19.386], [5.551, 5.796, 21.972], [7.3, 3.207, 23.064], [5.526, 8.562, 19.696], [3.964, 8.771, 17.628], [6.809, 8.703, 17.37], [5.515, -0.475, 18.274], [3.799, 8.463, 23.068], [7.301, 4.683, 21.681], [2.05, 9.61, 23.49], [0.34, 1.886, 19.208], [5.548, 9.61, 23.491], [2.046, 7.168, 23.443], [9.051, 4.356, 23.497], [3.702, 2.17, 19.381], [5.642, 4.688, 18.268], [7.299, 8.462, 23.07], [3.987, 0.818, 17.896], [2.049, 5.797, 21.973], [7.3, -0.57, 21.676], [3.797, 7.208, 21.488], [8.998, 6.139, 19.724], [10.476, 7.717, 14.992], [10.646, 7.766, 19.278], [4.174, 1.94, 14.894], [0.789, 9.914, 13.607], [8.992, 4.978, 15.826], [1.054, 1.981, 14.815], [3.337, 9.524, 13.397], [6.285, 6.421, 15.072], [2.466, 0.857, 13.839], [0.389, 0.853, 16.111], [8.68, -0.496, 17.549], [6.843, 2.723, 14.666], [5.596, 4.238, 16.261], [5.381, 7.41, 16.382], [2.05, 8.499, 14.661], [8.549, 4.073, 11.566], [1.972, 3.189, 19.69], [0.416, 5.748, 15.488], [1.908, 4.6, 16.212], [9.706, 8.917, 13.838], [5.347, 1.848, 12.624], [9.602, 1.486, 17.356]]}, "run_times": ["melt and quench of 2 cells with the learned potential PET-MAD, 64 runs (166 atoms): 2,144 to 5,477 s each on 4 vCPUs (AMD EPYC, Intel Xeon).", "r²SCAN relaxation, 127 runs (166 atoms): 121 to 1,001 s each on 16 vCPUs (AMD EPYC, Intel Xeon).", "HSE06 single point, 4 runs (166 atoms): 422 to 528 s each on 16 vCPUs (AMD EPYC)."]}